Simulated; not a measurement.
{"what": "The passage of one HCl molecule from the gas through monolayer h-BN with a four-atom hole (one N and its three neighbours) whose 6 rim atoms are replaced by O.", "series": ["Gases through monolayer h-BN with a four-atom hole (one N and its three neighbours) whose 6 rim atoms are replaced by O (the gas changes)", "HCl through openings in monolayer h-BN (the opening changes)"], "method": "Plane-wave PAW DFT in VASP 6.6.1, with Gaussian smearing of 0.01 eV, and a correction of the energy for the cell's dipole. Structures, and every value that names no other method, are from r²SCAN+rVV10 on Γ alone, at its own lattice constant. Structures, paths and vibrations are on quicker settings (450 eV, coarser grids and softer datasets), and the values under energies are single points at 500 eV. At each minimum and top the next lower total moment was tried too. So was the next higher, if the free guest and the empty sheet have that much, if moments were opposed, or if the gap for turning a spin was under 1.2 eV. Where a low-lying state had two or more unpaired electrons on separate atoms, one start with those opposed was tried as well. The values of HSE06+D3(BJ), rev-vdW-DF2, RPBE+D3(0) are single points at those structures, from r²SCAN+rVV10's lowest spin state and any of another total within 0.4 eV, and not their own minima or saddles. D3 is added by the library dftd3, with no three-body term. The periodic cell is neutral, with one guest, and the sheet free-standing, with no substrate or field. Spin is collinear, with no spin–orbit coupling. Energies are static, with no zero-point or thermal terms, except where they say so.", "search": "The learned potential PET-MAD-S 1.6 proposed the structures. It relaxed the gas from 36 random places and turns within the sheet, each at a fixed height and within 2.7 Å of the defect's middle, and from ten above it. From 2 of the lowest of those in which the gas and the sheet stayed whole, it pulled the gas out to both sides, which gave 2 whole ways through. r²SCAN+rVV10 followed the lowest from end to end, by our own optimiser: each image was relaxed across the path, with a spring to its proposed place, and the saddles of any highest humps were then converged with no spring. A saddle's order was tested only in the gas's own vibrations. Minima were relaxed in r²SCAN+rVV10 with every atom free and the cell fixed. No way was tried on which the gas comes out in pieces or changes atoms with the sheet, and reactions weren't searched for, so a lower route or minimum may exist.", "lab_check": "This kind missed four of its five marks against measurements, in r²SCAN+rVV10, one of them only for want of two rates. The barriers out of bilayer silica's cage for Ar, Kr and Xe are 1% under, 11% over and 22% over those that we infer from release temperatures on Ru (Zhong et al., Adv. Funct. Mater. 29, 1806583), so their rise from Ar to Xe is 57% too steep. Ten wells on graphene are 19% deeper in all than values scaled from graphite's, and neon's twice as deep. Three wells' heights are within 4%. Of twelve measured limits on rates through perfect sheets, ten are met, and for two we have no rate. We found no measured barrier for a known vacancy, boundary or hole, so those are unchecked.", "known_errors": "The search can miss a lower path or minimum. Eight random cases were searched again, harder and from another seed: seven gave the same within 2 meV, and one a top 16% higher. In cells 1.8 times as large, three cases on graphene and h-BN had tops and wells within 7%. The other functionals are at the main one's lattice constant, so part of their spread is strain. In graphene and h-BN, RPBE gains about 0.8 eV for each Å by which the sheet's bonds lengthen in all, which can be most of a low barrier, and rev-vdW-DF2 a third of that. On the chalcogenides that turns the relaxations' noise into up to 0.01 eV, or all of helium's well. ", "definitions": "Energies count from the free, relaxed gas and the empty sheet, unless they say otherwise. The path runs from above the sheet to below it. A height is that of the gas's centre of mass over the sheet's middle plane, as that lies about the opening. A well is a minimum in which the gas is whole, and none of its atoms lies within 1.2 times their covalent radii's sum of one of the sheet's. A minimum that fails that test counts as bonded, but for a noble gas's. The energy that is simply called the well's is that of the lowest before the path's first hump, or where the faces are alike, of any deeper one after its last, whose mirror image would come first. One within the opening is any between the first and last humps, and can lie outside the sheet. The contacts are the shortest, and the tightest for the atoms' covalent radii, and needn't be whole shells. An element's widening is the mean move, away from the gas and within the sheet's plane, of its atom that is nearest to the gas and any up to 0.3 Å further. A tilt is the angle of the line from its Cl to its H from the upward normal.", "empty_sheet": {"cell": "B33O6N29", "lattice_constant_A": 2.498, "faces_are_alike": true, "widest_straight_channel_radius_to_the_nuclei_A": 2.55, "buckling_A": 0.01, "cell_moment_muB": 0, "gap_between_the_cells_levels_at_Γ_eV": {"r²SCAN+rVV10": 5.37, "HSE06+D3(BJ)": 5.85}, "about": "It was relaxed from the lowest form that an earlier search, in our DFT code, had found from starts near the plain cut. One whose atoms have hopped to other sites could be lower.", "largest_move_as_the_opening_relaxed_A": 0.1}, "free_gas": {"bonds_A": ["Cl–H 1.276"], "moment_muB": 0}, "energies": {"top_over_the_free_gas_eV": {"r²SCAN+rVV10": 1.59, "HSE06+D3(BJ)": 1.69, "rev-vdW-DF2": 1.61, "RPBE+D3(0)": 1.85}, "well_over_the_free_gas_eV": {"r²SCAN+rVV10": -0.39, "HSE06+D3(BJ)": -0.36, "rev-vdW-DF2": -0.35, "RPBE+D3(0)": -0.34}, "top_over_the_well_eV": {"r²SCAN+rVV10": 1.98, "HSE06+D3(BJ)": 2.05, "rev-vdW-DF2": 1.96, "RPBE+D3(0)": 2.19}}, "agreement": {"top_over_the_free_gas": "The 4 functionals span 0.26 eV (16% of r²SCAN+rVV10's value), and agree on the sign.", "well_over_the_free_gas": "The 4 functionals span 0.050 eV (13% of r²SCAN+rVV10's value), and agree on the sign."}, "the_gas's_vibrations_per_cm": {"about": "Harmonic, with the sheet held still, and negative where imaginary. Those under about 100 are within the noise.", "free": [2961], "at_the_top": [192, 261, 347, 466, 2891], "along_the_path": -117}, "what_zero_point_energy_would_add_to_the_top_eV": 0.074, "rates": {"about": "Passages a second through one opening, from the gas at 1 bar, by harmonic transition-state theory with no tunnelling: the prefactor times exp(−top/kT). The prefactor has the ideal gas's free energy, and its vibrations and zero-point energy, free and at the top, with the sheet held still and soft or imaginary modes taken as at least 50 cm⁻¹. It counts one saddle, however many alike there are, and assumes that the opening is empty, so it's rough, by a factor of ten or more. A method whose rate would exceed that at which the gas arrives at the channel is left out.", "at_25_C": {"the_gas's_entropy_J_per_mol_K": 187, "log10_of_arrivals_per_s": 8.7, "log10_of_the_prefactor_per_s": 3.8, "log10_of_the_rate_per_s": {"r²SCAN+rVV10": -23.1, "HSE06+D3(BJ)": -24.8, "rev-vdW-DF2": -23.4, "RPBE+D3(0)": -27.5}, "spread_in_decades": 4.4}, "at_400_C": {"the_gas's_entropy_J_per_mol_K": 211, "log10_of_arrivals_per_s": 8.5, "log10_of_the_prefactor_per_s": 4.4, "log10_of_the_rate_per_s": {"r²SCAN+rVV10": -7.5, "HSE06+D3(BJ)": -8.2, "rev-vdW-DF2": -7.6, "RPBE+D3(0)": -9.4}, "spread_in_decades": 1.9}}, "well_before_the_top": {"height_A": 2.41, "from_the_axis_A": 0.28, "tilt_degrees": 161, "own_bonds_A": ["Cl–H 1.289"], "closest_contacts_A": ["H to O 2.33", "H to O 2.35", "Cl to O 3.36", "Cl to O 3.37", "H to B 2.90"], "bader_charge_e": -0.01, "largest_move_of_a_sheet_atom_A": 0.05, "cell_moment_muB": 0, "gap_between_the_cells_levels_at_Γ_eV": {"r²SCAN+rVV10": 5.41, "HSE06+D3(BJ)": 5.89}}, "top_of_the_path": {"height_A": 0.05, "from_the_axis_A": 0.11, "tilt_degrees": 64, "own_bonds_A": ["Cl–H 1.275"], "closest_contacts_A": ["H to O 1.79", "Cl to O 2.62", "Cl to O 2.65", "Cl to O 2.67", "H to O 1.99", "Cl to O 2.70"], "bader_charge_e": -0.01, "widening_A": {"O": 0.09}, "largest_move_of_a_sheet_atom_A": 0.65, "cell_moment_muB": 0, "gap_between_the_cells_levels_at_Γ_eV": {"r²SCAN+rVV10": 4.44, "HSE06+D3(BJ)": 5.1}, "energy_of_deforming_the_sheet_alone_eV": 0.6}, "path": {"about": "In r²SCAN+rVV10 on the quicker settings, with the smearing's entropy. Here energies count from the first image, in which the gas is already near the sheet, at about -0.20 eV from the free gas. The images include the saddles that were climbed. The others are only roughly relaxed, on springs, and can lie a few per cent over those. Of two humps that mirror each other only one was climbed.", "images_height_A": [3.74, 3.2, 2.66, 2.17, 1.68, 1.13, 0.55, 0.05, -0.54, -1.09, -1.61, -2.13, -2.67, -3.22, -3.76], "images_eV": [0.0, -0.09, -0.19, -0.18, 0.04, 0.65, 1.46, 1.75, 1.4, 0.68, 0.08, -0.18, -0.18, -0.08, 0.02], "images_tilt_degrees": [178, 178, 178, 161, 130, 109, 75, 64, 51, 33, 24, 21, 18, 16, 17], "saddles": [{"height_A": 0.05, "eV": 1.75}]}, "structures": {"about": "Cartesian positions in Å, from r²SCAN+rVV10, of the guest and then of 24 of the sheet's atoms about its way.", "cell": [[14.99, 0.0, 0.0], [-7.495, 12.982, 0.0], [0.0, 0.0, 14.0]], "empty": ["B -2.44 2.88 0.00", "O -1.20 2.25 0.00", "N -2.49 4.33 0.00", "B 1.27 -3.55 0.00", "O 1.35 -2.17 0.00", "O 2.55 -0.08 0.00", "B 0.00 2.92 0.00", "O 1.20 2.25 0.00", "N 0.00 4.36 0.00", "B 2.53 -1.46 0.00", "N 3.77 -2.18 0.00", "B 3.71 0.67 0.00", "B 2.44 2.88 0.00", "N 3.69 2.13 0.00", "N -4.99 -0.01 0.00", "N -2.50 -4.32 0.00", "N -3.77 -2.18 0.00", "B -3.71 0.67 0.00", "O -2.55 -0.08 0.00", "N -3.69 2.13 0.00", "B -1.27 -3.55 0.00", "N 0.00 -4.26 0.00", "B -2.53 -1.46 0.00", "O -1.35 -2.17 0.00"], "well_before_the_top": ["Cl 0.24 0.12 2.42", "H 0.61 0.33 1.20", "B -2.44 2.88 -0.02", "O -1.20 2.25 -0.04", "N -2.49 4.33 -0.01", "B 1.27 -3.55 -0.03", "O 1.35 -2.17 -0.04", "O 2.55 -0.09 -0.02", "B 0.00 2.93 -0.01", "O 1.20 2.25 -0.01", "N 0.00 4.36 0.01", "B 2.53 -1.47 -0.02", "N 3.77 -2.18 0.00", "B 3.71 0.67 0.00", "B 2.44 2.88 0.01", "N 3.68 2.13 0.01", "N -4.99 -0.01 0.00", "N -2.50 -4.32 0.00", "N -3.77 -2.18 0.01", "B -3.71 0.67 -0.03", "O -2.55 -0.08 -0.06", "N -3.69 2.13 -0.03", "B -1.27 -3.55 -0.03", "N 0.00 -4.25 -0.03", "B -2.53 -1.46 -0.03", "O -1.35 -2.17 -0.06"], "top_of_the_path": ["Cl -0.13 -0.05 0.13", "H 0.93 0.38 0.68", "B -2.45 2.90 0.08", "O -1.25 2.36 0.45", "N -2.50 4.34 -0.07", "B 1.29 -3.57 0.07", "O 1.41 -2.25 0.43", "O 2.64 -0.14 0.64", "B -0.02 2.98 0.40", "O 1.20 2.35 0.64", "N 0.00 4.38 0.10", "B 2.57 -1.51 0.40", "N 3.79 -2.19 0.10", "B 3.75 0.67 0.44", "B 2.45 2.92 0.43", "N 3.69 2.13 0.41", "N -5.00 -0.01 -0.18", "N -2.51 -4.33 -0.18", "N -3.79 -2.19 -0.28", "B -3.73 0.67 -0.30", "O -2.63 -0.11 -0.64", "N -3.68 2.12 -0.11", "B -1.29 -3.57 -0.31", "N 0.00 -4.25 -0.11", "B -2.57 -1.49 -0.53", "O -1.41 -2.23 -0.65"]}, "run_times": ["r²SCAN+rVV10 relaxations of the perfect sheet's unit in VASP, at eight lattice constants (2 atoms): 412 s on 8 vCPUs (AMD EPYC).", "r²SCAN+rVV10 relaxation in VASP, with any trials of other spin states, 5 runs (68 to 70 atoms): 237 to 1,232 s each on 16 vCPUs (AMD EPYC, Intel Xeon).", "r²SCAN+rVV10 relaxation in VASP, with any trials of other spin states (2 atoms): 515 s on 8 vCPUs (AMD EPYC).", "a search for resting places and paths, by the learned potential PET-MAD-S 1.6 (70 atoms): 654 s on 8 vCPUs (AMD EPYC).", "r²SCAN+rVV10 relaxation of one image across its path, in VASP, 15 runs (70 atoms): 181 to 386 s each on 16 vCPUs (AMD EPYC, Intel Xeon).", "r²SCAN+rVV10 search for a saddle in VASP, with the guest's vibrations and any trials of other spin states there (70 atoms): 1,558 s on 16 vCPUs (AMD EPYC).", "single points in VASP, with any trials of other spin states, by r²SCAN+rVV10, rev-vdW-DF2, RPBE+D3(0), 3 runs (68 to 70 atoms): 576 to 802 s each on 16 vCPUs (AMD EPYC, Intel Xeon).", "single points in VASP, with any trials of other spin states, by r²SCAN+rVV10, HSE06+D3(BJ), 3 runs (68 to 70 atoms): 266 to 384 s each on 32 vCPUs (AMD EPYC, Intel Xeon).", "single points in VASP, with any trials of other spin states, by r²SCAN+rVV10 (68 atoms): 174 s on 16 vCPUs (Intel Xeon).", "the guest's vibrations by finite differences, in r²SCAN+rVV10, in VASP (2 atoms): 434 s on 8 vCPUs (AMD EPYC).", "single points in VASP, with any trials of other spin states, by r²SCAN+rVV10, rev-vdW-DF2, RPBE+D3(0) (2 atoms): 199 s on 8 vCPUs (AMD EPYC).", "single points in VASP, with any trials of other spin states, by r²SCAN+rVV10, HSE06+D3(BJ) (2 atoms): 134 s on 8 vCPUs (Intel Xeon).", "single points in VASP, with any trials of other spin states, by r²SCAN+rVV10 (2 atoms): 54 s on 8 vCPUs (AMD EPYC)."]}